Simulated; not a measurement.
{"formula": "La2Au4Ga3Sn", "space_group": "P-4m2", "property": "optical response and colour of a metal", "method": {"name": "r²SCAN", "program": "dft", "known_error": "In our tests on 21 metals, its reflectance near 633 nm missed the measured one by 4 percentage points in the median, but by 19 to 28 in copper, TiN and AuAl₂, and in an earlier test by 38 in VN."}, "notes": ["The spectrum is that of independent particles, without local fields or spin–orbit coupling. The free electrons' damping isn't calculated, but taken as 0.1 eV. The transitions between bands are smeared by 0.1 eV, and their lifetimes, which would smooth peaks and dips, are left out.", "A reflectance is a flat surface's at normal incidence, and the colour is that of its mirror reflection in daylight. They and ε are means over polarisations. The film is free-standing and has that mean ε, and the sunlight is AM1.5G. The sphere is far smaller than the wavelength, and a value for a range is a mean over photon energy.", "r²SCAN puts the filled d bands of Au too high, so any transitions from them begin too low, in a true metal by some tenths of an eV. r²SCAN misplaces the f levels of La, so the transitions from or to them are unreliable.", "The lowest plasmon is taken as the first energy at which ε₁ rises through zero with an ε₂ under 2, or under 5 if that zero is sharp. The strongest peak of energy loss can lie far higher. Over 8 eV ε₁ often grazes zero, so the plasmon can be many eV wide, and another zero could have counted. Its energy hasn't been tested against measurement."], "values": {"unscreened_plasma_energy_of_free_electrons_eV": 5.09, "least_unscreened_plasma_energy_over_polarisations_eV": 4.48, "polarisation_of_plasmon_and_onset": "across c", "lowest_plasmon_eV": 12.67, "interband_onset_eV": null, "reflectance_percent": {"450 nm": 48, "550 nm": 56, "633 nm": 59, "650 nm": 59}, "permittivity_at_633_nm": {"ε1": -6.5, "ε2": 19}, "interband_ε2": {"0.5 eV": 51, "0.75 eV": 30, "1 eV": 23, "1.25 eV": 20, "1.5 eV": 19, "2 eV": 17, "3 eV": 11, "5 eV": 7.5}, "plasmonic_quality_−ε1/ε2_at_633_nm": 0.35, "colour_CIELAB": {"L*": 80, "a*": -1, "b*": 8, "C*": 8}, "sunlight_absorbed_by_an_opaque_piece_percent": 39, "daylight_through_a_10_nm_film_percent": 28, "width_of_hyperbolic_range_eV": 0.0, "absorption_of_a_small_sphere_in_water_um2_per_um3": {"400 to 700 nm": 20, "700 to 1350 nm": 6.4}, "mean_interband_ε2_from_800_to_2500_nm": 26}, "structure": {"cell": {"a": 4.483, "c": 10.814}, "sites": [["La", "2g", 0, 0.5, 0.2384], ["Au", "1a", 0, 0, 0], ["Au", "1b", 0.5, 0.5, 0], ["Au", "2g", 0, 0.5, 0.6433], ["Ga", "1c", 0.5, 0.5, 0.5], ["Ga", "2g", 0, 0.5, 0.8753], ["Sn", "1d", 0, 0, 0.5]], "relaxed_in": "r²SCAN", "starting_structure": "a calculated one from the Alexandria database"}, "ground_state": {"method": "r²SCAN", "program": "dft", "energy_above_hull_meV_per_atom": 11, "magnetic_order": "none"}, "notes_on_the_results": {"notes": ["The free electrons' plasma energy is 5.09 eV (5.4 across c and 4.5 along c). The plasmon is given for light polarised across c, where the crystal conducts best. That polarisation's ε₁ first rises through zero at 1.53 eV, but with an ε₂ of 24 that is too damped to count as a plasmon. The lowest zero that is sharp, or has little loss, is the plasmon at 12.67 eV.", "For light polarised across c, the ε₂ of the transitions between bands is already over 1 at 0.3 eV, the lowest energy that is looked at, so no onset is given. A clear window, in which it stays under 1 just above the plasmon, is looked for only where the plasmon lies under 5 eV.", "At 633 nm, by axis, ε is −9.8 + 21i across c and 0.06 + 14i along c. Depending on the polarisation, it reflects 65% across c and 48% along c, a contrast of 17 points.", "The absorption of a small sphere of it in water has no strong, clear peak between 0.5 and 5 eV, but rises to 72 μm² per μm³ by 5 eV. The sphere's plasmon needs ε₁ near −3.5 and a small ε₂.", "From 2.82 eV to 3.71 eV, ε₁ is negative for one polarisation and positive for another, and that is the widest of several such stretches. But to count as hyperbolic it has to be larger in size than ε₂ in both, and no such range is 0.05 eV wide. Within that stretch it comes nearest at 3.23 eV, where ε is −1.6 + 11i across c and 1.7 + 12i along c."]}, "run_times": {"this_property": ["r²SCAN single point with independent-particle optics (10 atoms, 294 k-points, 147-point k-mesh for the optics, 164 bands, k·p interpolation between the k-points): 86 s on 4 vCPUs (AMD EPYC)."]}}